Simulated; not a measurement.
{"formula": "Cu2MgTiSe4", "space_group": "I-42m", "property": "Seebeck coefficient against doping and temperature", "of": {"carriers": "holes"}, "method": {"name": "Boltzmann equation at a constant relaxation time, on r²SCAN's bands with spin–orbit coupling", "program": "The DFT code and BoltzTraP2 26.3.1", "known_error": "In our tests on 18 doped crystals with gaps under 1 eV in r²SCAN, it missed 76 measured coefficients by 24 μV/K in the median, and nine in ten by under 100."}, "notes": ["BoltzTraP2 interpolated the bands from 121 k-points that symmetry leaves distinct, and misses further points near the edges by about 1 meV.", "Each mass is that of one parabolic band with as many holes and the same conductivity or Seebeck coefficient. Those are of the holes alone, and count the undoped crystal's own among them.", "The values without an axis are for grains of all orientations side by side.", "While one sign of carrier conducts, the coefficient depends on how the relaxation time changes with energy, and not on its length. The second set of values has scattering in proportion to the density of states, which in doped crystals missed measurements by more, nearly always falling short, and sometimes had the wrong sign.", "Doping only moves the Fermi level in the static crystal's bands, which is crude at 10²¹ per cm³. Phonon drag and polarons are left out, and whether the crystal can be so doped or so heated isn't calculated.", "The remaining notes are on the crystal's structure and ground state.", "r²SCAN puts Cu's and Ag's filled d levels too high, so such a compound's gap is typically 0.6 to 1.1 eV too narrow, and can close."], "caution": "Some of these results are doubtful; see the notes after them.", "values": {"net_doping_per_cm3": [1e+18, 1e+19, 1e+20, 1e+21], "seebeck_coefficient_microvolt_per_K": {"300 K": [688, 490, 300, 133], "600 K": [768, 583, 385, 193], "900 K": [74, 522, 418, 221]}, "seebeck_coefficient_with_scattering_by_density_of_states_microvolt_per_K": {"300 K": [564, 368, 191, 90], "600 K": [654, 516, 323, 158], "900 K": [-297, 287, 376, 193]}, "seebeck_coefficient_by_axis_microvolt_per_K": {"a": {"300 K": [702, 504, 311, 136], "600 K": [775, 586, 388, 194], "900 K": [141, 539, 419, 222]}, "c": {"300 K": [659, 462, 274, 126], "600 K": [752, 573, 377, 191], "900 K": [-56, 479, 413, 219]}}, "conductivity_over_relaxation_time_1e18_per_ohm_m_s": {"300 K": [0.014, 0.14, 1.4, 13], "600 K": [0.013, 0.13, 1.3, 12], "900 K": [0.063, 0.13, 1.1, 11]}, "conductivity_over_relaxation_time_by_axis_1e18_per_ohm_m_s": {"a": {"300 K": [0.014, 0.14, 1.4, 14], "600 K": [0.014, 0.14, 1.4, 13], "900 K": [0.063, 0.14, 1.2, 12]}, "c": {"300 K": [0.014, 0.14, 1.3, 10], "600 K": [0.011, 0.11, 1.1, 9.8], "900 K": [0.064, 0.11, 0.93, 8.8]}}, "undoped_seebeck_coefficient_microvolt_per_K": {"600 K": -166, "900 K": -49}, "undoped_seebeck_coefficient_with_scattering_by_density_of_states_microvolt_per_K": {"600 K": -607, "900 K": -355}, "undoped_seebeck_coefficient_by_axis_microvolt_per_K": {"a": {"600 K": -46, "900 K": 16}, "c": {"600 K": -353, "900 K": -170}}, "undoped_conductivity_over_relaxation_time_1e18_per_ohm_m_s": {"600 K": 0.0021, "900 K": 0.064}, "undoped_conductivity_over_relaxation_time_by_axis_1e18_per_ohm_m_s": {"a": {"600 K": 0.0019, "900 K": 0.062}, "c": {"600 K": 0.0025, "900 K": 0.067}}, "undoped_carriers_of_each_sign_per_cm3": {"600 K": 6.3e+16, "900 K": 2.4e+18}, "fermi_level_below_the_valence_band_top_eV": {"300 K": [-0.12, -0.07, 0.0, 0.08], "600 K": [-0.33, -0.21, -0.09, 0.05], "900 K": [-0.46, -0.37, -0.19, 0.0]}, "conductivity_mass_in_electron_masses": {"300 K": [2.0, 2.0, 2.0, 2.2], "600 K": [2.2, 2.2, 2.2, 2.3], "900 K": [2.5, 2.5, 2.5, 2.6]}, "seebeck_mass_in_electron_masses": {"300 K": [4.5, 4.5, 4.7, 5.2], "600 K": [4.6, 4.6, 4.6, 4.5], "900 K": [4.0, 4.0, 4.0, 3.8]}, "highest_power_factor_over_relaxation_time_1e10_W_per_m_K2_s": {"300 K": 23, "600 K": 45, "900 K": 53}, "doping_at_that_power_factor_per_cm3": {"300 K": 9e+20, "600 K": 1e+21, "900 K": 1e+21}, "seebeck_coefficient_at_that_power_factor_microvolt_per_K": {"300 K": 138, "600 K": 193, "900 K": 221}, "gap_of_these_bands_eV": 0.86}, "structure": {"cell": {"a": 5.737, "c": 11.089}, "sites": [["Cu", "4d", 0, 0.5, 0.25], ["Mg", "2a", 0, 0, 0], ["Ti", "2b", 0, 0, 0.5], ["Se", "8i", 0.2377, 0.2377, 0.3691]], "relaxed_in": "r²SCAN", "starting_structure": "a calculated one from the Alexandria database"}, "ground_state": {"method": "r²SCAN", "program": "dft", "energy_above_hull_meV_per_atom": 73, "magnetic_order": "none"}, "notes_on_the_results": {"notes": ["The undoped crystal's own electrons and holes change the coefficient by 10 μV/K or more up to 10¹⁸ per cm³ at 600 K and up to 10¹⁹ at 900 K, and the second set's often at heavier doping and lower temperature too. Those values hang on the gap, and on giving electrons and holes the same relaxation time. r²SCAN usually makes a gap too narrow. HSE06 gives these bands a gap of 1.71 eV.", "The bands have a gap of 0.86 eV, against a gap of 0.87 eV without spin–orbit coupling.", "Within 0.3 eV of their top, the valence bands have maxima at the zone-boundary point k = (0, 0, 1) (one valley), at the zone-boundary point k = (0, 0, 1) (one valley, 0.02 eV lower), at the zone-boundary point k = (0.5, 0.5, 0) (2 valleys, 0.04 eV lower) and at the zone-boundary point k = (0.5, 0.5, 0) (2 valleys, 0.11 eV lower). Here k is in the reciprocal axes of the conventional cell. Valleys with a barrier of under 15 meV between them count as one.", "The undoped values hang on the gap, and the coefficient above all on the assumption that electrons and holes have the same relaxation time. At 600 K they hold only for a perfect crystal, since a real one's defects can outnumber so few carriers. At 300 K the gap is too wide for the sums to give them.", "The highest power factor is sought among the dopings of 10¹⁷ to 10²¹ per cm³ that give the coefficient the carriers' own sign, and leave the Fermi level within 0.5 eV of the gap. At 600 and 900 K it is still rising at one of those limits."]}, "run_times": {"this_property": ["r²SCAN+SOC single point with band energies, 3 runs (8 atoms, 5×5×5 k-mesh): from 14 s (bands at 25 k-points) to 33 s (bands at 97 k-points) on 16 vCPUs (Intel Xeon), summing to 70 s.", "BoltzTraP2, band interpolation and Boltzmann transport (8 atoms, 22 bands, 121 irreducible k-points): 12 s on 4 vCPUs (AMD EPYC).", "BoltzTraP2, band interpolation and search for valleys (8 atoms, 22 bands, 121 irreducible k-points): 2 s on 4 vCPUs (AMD EPYC).", "Together these used 20 vCPU-minutes."]}}